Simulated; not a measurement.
{"formula": "BaCuAlGe2", "space_group": "I-4m2", "property": "Bader charges", "method": {"name": "r²SCAN, with Bader's analysis of the density", "program": "our DFT code", "known_error": "In our tests on over 100 crystals, our DFT code's and VASP's mean charges of an element differed by 0.01 e in the median, and by about 0.3 e at most, in perchlorates, where our DFT code's match a calculation with all the electrons."}, "notes": ["A Bader charge is not an oxidation state: in a salt it's usually smaller, and in an alloy it also counts how the atoms share the space.", "Our own script averages the atoms' charges, and gives any maximum of the density on a bond between two like atoms of a non-metal or metalloid to those atoms.", "Electrons between the atoms, as in an electride, count as an atom's unless the density has a maximum there."], "structure": {"cell": {"a": 4.417, "c": 10.784}, "sites": [["Ba", "2a", 0, 0, 0], ["Cu", "2c", 0, 0.5, 0.25], ["Al", "2d", 0, 0.5, 0.75], ["Ge", "4e", 0, 0, 0.374]], "relaxed_in": "r²SCAN", "starting_structure": "a calculated one from the Alexandria database"}, "values": {"mean_charges_e": {"Ba": 1.2, "Cu": -0.14, "Al": 1.54, "Ge": -1.3}, "mean_basin_volumes_Å3": {"Ba": 25.0, "Cu": 16.5, "Al": 10.2, "Ge": 26.8}}, "ground_state": {"method": "r²SCAN", "program": "our DFT code", "energy_above_hull_meV_per_atom": 90, "magnetic_order": "none"}, "run_times": {"this_property": ["Our DFT code, r²SCAN single point with Bader charges (5 atoms, 864 k-points): 20 s on 4 vCPUs (AMD EPYC)."]}}